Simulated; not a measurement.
{"formula": "NbNiRuZn", "space_group": "I-4m2", "property": "plasma frequency and Fermi velocity", "method": {"name": "r²SCAN", "program": "The DFT code and BoltzTraP2 26.3.1", "known_error": "In our tests on 28 metals, its plasma frequencies missed the measured ones by 13% in the median and were mostly too high, most of all in the magnets Fe and FeSn, at 1.7 and 2.6 times the measured."}, "notes": ["BoltzTraP2 interpolated the bands from 330 irreducible k-points. The sums over the Fermi surface are at 300 K, without spin–orbit coupling. The plasma frequency is Drude's, unscreened. All electrons are taken to have one mean free path λ, which isn't calculated. Correlations that make electrons heavier are left out."], "values": {"plasma_frequency_eV": 4.36, "rms_fermi_velocity_1e5_m_per_s": 5.27, "resistivity_times_mean_free_path_1e-16_ohm_m2": 13.8, "lowest_plasma_frequency_eV": 2.2, "highest_plasma_frequency_eV": 6.89, "resistivity_times_mean_free_path_along_best_axis_1e-16_ohm_m2": 5.61, "resistivity_times_mean_free_path_along_worst_axis_1e-16_ohm_m2": 52.1}, "structure": {"cell": {"a": 3.999, "c": 6.897}, "sites": [["Nb", "2a", 0, 0, 0], ["Ni", "2c", 0, 0.5, 0.25], ["Ru", "2d", 0, 0.5, 0.75], ["Zn", "2b", 0, 0, 0.5]], "relaxed_in": "r²SCAN", "starting_structure": "a calculated one from the Alexandria database"}, "ground_state": {"method": "r²SCAN", "program": "dft", "energy_above_hull_meV_per_atom": 42, "magnetic_order": "none"}, "notes_on_the_results": {"notes": ["The plasma frequency is 2.20 eV in the ab plane and 6.89 along c, with a root mean square of 4.36. On their own k-mesh, these sums have 0.36 states per eV and atom at the Fermi level.", "The resistivity times λ is 52.1 × 10⁻¹⁶ Ω m² in the ab plane and 5.61 along c, with a harmonic mean of 13.8."]}, "run_times": {"this_property": ["r²SCAN single point with band energies, 3 runs (4 atoms, 800 k-points): from 14 s (bands at 320 k-points) to 21 s (bands at 163 k-points) on 4 vCPUs, summing to 55 s.", "BoltzTraP2, band interpolation and Boltzmann transport, 2 runs (4 atoms, 4 bands): 5 s (163 irreducible k-points) and 7 s (330 irreducible k-points) on 4 vCPUs (Intel Xeon).", "Together these used 4.5 vCPU-minutes."]}}